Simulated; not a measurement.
{"formula": "Na14Cd2O9", "space_group": "P-3", "property": "Seebeck coefficient against doping and temperature", "of": {"carriers": "electrons"}, "method": {"name": "Boltzmann equation at a constant relaxation time, on HSE06's bands with spin–orbit coupling, as our own script fitted them to its levels and r²SCAN's", "program": "The DFT code and BoltzTraP2 26.3.1", "known_error": "In our only tests with gaps over 1 eV in r²SCAN, on three oxides and TiCoSb, whose gaps reach 2.2 eV, it fell short of all 14 measured coefficients, typically by a third. Our checks add no k-points between the lines that a note describes, so a value can occasionally be off by several times what they show, above all where many bands cross near an edge, as in a supercell."}, "notes": ["Each mass is that of one parabolic band with as many electrons and the same conductivity or Seebeck coefficient.", "The values without an axis are for grains of all orientations side by side.", "While one sign of carrier conducts, the coefficient depends on how the relaxation time changes with energy, and not on its length. The second set of values has scattering in proportion to the density of states, which in doped crystals missed measurements by more, nearly always falling short, and sometimes had the wrong sign.", "The highest power factor is sought among the dopings of 10¹⁷ to 10²¹ per cm³ that give the coefficient the carriers' own sign, and leave the Fermi level within 0.5 eV of the gap.", "Doping only moves the Fermi level in the static crystal's bands, which is crude at 10²¹ per cm³. Phonon drag and polarons are left out, and whether the crystal can be so doped or so heated isn't calculated.", "The remaining notes are on the crystal's structure and ground state.", "The gap of an oxide of Zn, Cd, In or tetravalent Sn in r²SCAN is often half the real one."], "caution": "Some of these results are doubtful; see the notes after them.", "structure": {"cell": {"a": 6.728, "c": 9.374}, "sites": [["Na", "2c", 0, 0, 0.2539], ["Na", "6g", 0.0411, 0.3583, 0.0922], ["Na", "6g", 0.0609, 0.6867, 0.4094], ["Cd", "2d", "1/3", "2/3", 0.7403], ["O", "1a", 0, 0, 0], ["O", "2d", "1/3", "2/3", 0.9753], ["O", "6g", 0.0388, 0.6947, 0.6598]], "relaxed_in": "r²SCAN", "starting_structure": "a calculated one from the Materials Project"}, "values": {"net_doping_per_cm3": [1e+18, 1e+19, 1e+20, 1e+21], "seebeck_coefficient_microvolt_per_K": {"300 K": [-365, -179, -52, null], "600 K": [-456, -262, -99, null], "900 K": [-510, -314, -137, null]}, "seebeck_coefficient_with_scattering_by_density_of_states_microvolt_per_K": {"300 K": [-320, -139, -31, null], "600 K": [-407, -216, -64, null], "900 K": [-459, -264, -95, null]}, "seebeck_coefficient_by_axis_microvolt_per_K": {"a": {"300 K": [-365, -179, -52, null], "600 K": [-456, -262, -99, null], "900 K": [-510, -314, -137, null]}, "c": {"300 K": [-365, -179, -52, null], "600 K": [-456, -262, -99, null], "900 K": [-510, -314, -137, null]}}, "conductivity_over_relaxation_time_1e18_per_ohm_m_s": {"300 K": [0.075, 0.74, 6.9, null], "600 K": [0.072, 0.72, 6.8, null], "900 K": [0.07, 0.7, 6.7, null]}, "conductivity_over_relaxation_time_by_axis_1e18_per_ohm_m_s": {"a": {"300 K": [0.075, 0.74, 6.9, null], "600 K": [0.072, 0.72, 6.8, null], "900 K": [0.07, 0.7, 6.7, null]}, "c": {"300 K": [0.075, 0.74, 6.9, null], "600 K": [0.072, 0.72, 6.8, null], "900 K": [0.07, 0.7, 6.7, null]}}, "fermi_level_above_the_conduction_band_bottom_eV": {"300 K": [-0.04, 0.03, 0.2, null], "600 K": [-0.14, -0.02, 0.19, null], "900 K": [-0.27, -0.08, 0.17, null]}, "conductivity_mass_in_electron_masses": {"300 K": [0.38, 0.38, 0.41, null], "600 K": [0.39, 0.39, 0.41, null], "900 K": [0.4, 0.4, 0.42, null]}, "seebeck_mass_in_electron_masses": {"300 K": [0.37, 0.37, 0.38, null], "600 K": [0.37, 0.37, 0.38, null], "900 K": [0.38, 0.38, 0.39, null]}, "highest_power_factor_over_relaxation_time_1e10_W_per_m_K2_s": {"300 K": 2.5, "600 K": 6.9, "900 K": 13}, "doping_at_that_power_factor_per_cm3": {"300 K": 2e+19, "600 K": 6e+19, "900 K": 1e+20}, "seebeck_coefficient_at_that_power_factor_microvolt_per_K": {"300 K": -131, "600 K": -133, "900 K": -132}, "gap_of_these_bands_eV": 2.88}, "ground_state": {"method": "r²SCAN", "program": "dft", "energy_above_hull_meV_per_atom": 2, "magnetic_order": "none"}, "notes_on_the_results": {"notes": ["The bands are r²SCAN's, corrected by a fit to HSE06's own levels at 34 k-points. Near the edges the fit misses a point that is left out of it by about 4 meV, on average.", "The bands have a gap of 2.88 eV, against a gap of 1.97 eV in r²SCAN with spin–orbit coupling.", "Within 0.3 eV of their bottom, the conduction bands have minima at Γ (one valley).", "The sums count the calculated bands' states within 1.2 eV of the band edges, with BoltzTraP2's limit on the Fermi function's argument (fd._FD_XMAX) set to 60. For the second set, our script finds the mean squared velocity at each energy in bins of 0.005 meV, on up to eight randomly shifted k-meshes.", "BoltzTraP2 interpolated the bands from 441 k-points that symmetry leaves distinct, and misses further points near the edges by about 1 meV. The crystal's lattice planes lie up to 9.4 Å apart, so each k-point near a band edge was put on a line of 16 across the zone, at right angles to those planes. As a check, the sums were repeated with lines of half as many, and with a Fourier series that is smoother from one line to the next, each time with other random shifts. That changes the given tables of Seebeck coefficients and conductivities by 5% or less, with a coefficient's size taken as at least 86 μV/K and at most 500.", "A null Seebeck coefficient at one doping is where the Fermi level would lie over 0.5 eV beyond the gap, which wasn't calculated."]}, "run_times": {"this_property": ["r²SCAN+SOC single point with band energies, 4 runs (25 atoms, 24 k-points): from 18 s (bands at 4 k-points) to 43 s (bands at 41 k-points) on 16 vCPUs (Intel Xeon), summing to 2.1 min.", "Gaussian-process model of a hybrid's correction to the bands, 3 runs: 1 s each on 4 vCPUs (AMD EPYC), summing to 3 s.", "HSE06+SOC single point with band energies, 5 runs (25 atoms, 12 k-points, bands at 6 k-points, light settings): 2.9 to 3.2 min each on 32 vCPUs (Intel Xeon), summing to 15 min.", "r²SCAN+SOC single point with band energies, 6 runs (25 atoms, 24 k-points): from 44 s (bands at 64 k-points) to 3.1 min (bands at 65 k-points) on 16 vCPUs (Intel Xeon), summing to 8.6 min.", "BoltzTraP2, band interpolation and Boltzmann transport, 3 runs (25 atoms, 21 bands): from 21 s to 37 s (both of those: 441 irreducible k-points) on 4 vCPUs (AMD EPYC), summing to 88 s.", "BoltzTraP2, band interpolation and search for valleys (25 atoms, 21 bands, 62 irreducible k-points): 3 s on 4 vCPUs (AMD EPYC).", "Together these used 11 vCPU-hours."]}}